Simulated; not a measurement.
{"formula": "Sc3ZrAl8", "space_group": "R3m", "property": "optical response and colour of a metal", "method": {"name": "r²SCAN", "program": "dft", "known_error": "In our tests on 21 metals, its reflectance near 633 nm missed the measured one by 4 percentage points in the median, but by 19 to 28 in copper, TiN and AuAl₂, and in an earlier test by 38 in VN."}, "notes": ["The spectrum is that of independent particles, without local fields or spin–orbit coupling. The free electrons' damping isn't calculated, but taken as 0.1 eV. The transitions between bands are smeared by 0.1 eV, and their lifetimes, which would smooth peaks and dips, are left out.", "A reflectance is a flat surface's at normal incidence, and the colour is that of its mirror reflection in daylight. They and ε are means over polarisations. The film is free-standing and has that mean ε, and the sunlight is AM1.5G. The sphere is far smaller than the wavelength, and a value for a range is a mean over photon energy.", "The lowest plasmon is taken as the first energy at which ε₁ rises through zero with an ε₂ under 2, or under 5 if that zero is sharp. The strongest peak of energy loss can lie far higher. Over 8 eV ε₁ often grazes zero, so the plasmon can be many eV wide, and another zero could have counted. Its energy hasn't been tested against measurement."], "values": {"unscreened_plasma_energy_of_free_electrons_eV": 3.05, "least_unscreened_plasma_energy_over_polarisations_eV": 2.55, "polarisation_of_plasmon_and_onset": "across c", "lowest_plasmon_eV": 15.54, "interband_onset_eV": null, "reflectance_percent": {"450 nm": 56, "550 nm": 63, "633 nm": 63, "650 nm": 62}, "permittivity_at_633_nm": {"ε1": 0.62, "ε2": 37}, "interband_ε2": {"0.5 eV": 40, "0.75 eV": 28, "1 eV": 28, "1.25 eV": 31, "1.5 eV": 38, "2 eV": 36, "3 eV": 14, "5 eV": 10}, "colour_CIELAB": {"L*": 83, "a*": -2, "b*": 6, "C*": 6}, "sunlight_absorbed_by_an_opaque_piece_percent": 41, "daylight_through_a_10_nm_film_percent": 15, "width_of_hyperbolic_range_eV": 0.0, "absorption_of_a_small_sphere_in_water_um2_per_um3": {"400 to 700 nm": 13, "700 to 1350 nm": 3.4}, "mean_interband_ε2_from_800_to_2500_nm": 31}, "structure": {"cell": {"a": 5.33, "c": 26.115}, "sites": [["Sc", "3a", 0, 0, 0], ["Sc", "3a", 0, 0, 0.1249], ["Sc", "3a", 0, 0, 0.5002], ["Zr", "3a", 0, 0, 0.6251], ["Al", "3a", 0, 0, 0.3127], ["Al", "3a", 0, 0, 0.8124], ["Al", "9b", 0.1669, 0.8331, 0.3953], ["Al", "9b", 0.1665, 0.8335, 0.8965]], "relaxed_in": "r²SCAN", "starting_structure": "a calculated one from the Alexandria database"}, "ground_state": {"method": "r²SCAN", "program": "dft", "energy_above_hull_meV_per_atom": 0, "magnetic_order": "none"}, "notes_on_the_results": {"notes": ["The free electrons' plasma energy is 3.05 eV (3.3 across c and 2.5 along c). The plasmon is given for light polarised across c, where the crystal conducts best. That polarisation's ε₁ first rises through zero at 0.68 eV, but with an ε₂ of 31 that is too damped to count as a plasmon. The lowest zero that is sharp, or has little loss, is the plasmon at 15.54 eV.", "Up to 8 eV, the mean ε₂ of the transitions between bands has local peaks of 38 at 1.5 eV and 17 at 3.8 eV. For light polarised across c, the ε₂ of the transitions between bands is already over 1 at 0.3 eV, the lowest energy that is looked at, so no onset is given. A clear window, in which it stays under 1 just above the plasmon, is looked for only where the plasmon lies under 5 eV.", "The absorption of a small sphere of it in water has no strong, clear peak between 0.5 and 5 eV, but rises to 49 μm² per μm³ by 5 eV. The sphere's plasmon needs ε₁ near −3.5 and a small ε₂."]}, "run_times": {"this_property": ["r²SCAN single point with independent-particle optics (12 atoms, 256 k-points, 83 empty bands, k·p interpolation between the k-points): 20 min on 4 vCPUs (AMD EPYC)."]}}